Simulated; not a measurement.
{"formula": "Mo2(PO4)(P2O7)", "space_group": "C2", "property": "band gap", "method": {"name": "HSE06, without phonons or spin–orbit coupling", "program": "dft", "known_error": "In our one test on a magnet of a 4d or 5d metal HSE06's gap was about 2 eV wider than the measured one, and in 44 magnetic insulators of 3d metals it missed by 0.7 eV on average."}, "notes": ["Those differ slightly, which adds to the error of any difference between the runs, and can by itself fail a check.", "Whether the gap is direct is judged in the zone of the magnetic cell, which is twice as large as the crystal's primitive cell and folds its bands.", "An atomic sphere holds only a third to three quarters of a 4d or 5d ion's spin.", "The remaining notes are on the crystal's structure and ground state.", "The gap in r²SCAN+U may be too narrow, but a U on Mo or W can also open a gap in a crystal that is really a metal.", "r²SCAN+U can choose the wrong magnetic order, or give one to a crystal that really has none."], "caution": "Some of these results are doubtful; see the notes after them.", "values": {"band_gap_eV": 1.35, "gap_type": "indirect", "least_direct_gap_eV": 1.38, "sizes_of_the_largest_moments_within_atomic_spheres_μB": {"Mo": 1.64}}, "structure": {"cell": {"a": 11.88, "b": 8.754, "c": 9.089, "beta": 113.79}, "sites": [["Mo", "4c", 0.1223, 0, 0.2877], ["Mo", "4c", 0.1283, 0.5206, 0.7887], ["P", "2a", 0, 0.7222, 0], ["P", "2b", 0, 0.8007, 0.5], ["P", "4c", 0.1077, 0.3246, 0.4596], ["P", "4c", 0.1085, 0.2012, 0.9653], ["O", "2a", 0, 0.2792, 0], ["O", "2b", 0, 0.2496, 0.5], ["O", "4c", 0.0498, 0.0934, 0.8242], ["O", "4c", 0.0498, 0.4322, 0.3206], ["O", "4c", 0.0757, 0.8259, 0.1448], ["O", "4c", 0.0804, 0.7106, 0.6449], ["O", "4c", 0.0866, 0.9056, 0.4543], ["O", "4c", 0.0904, 0.6268, 0.9619], ["O", "4c", 0.1765, 0.1928, 0.4256], ["O", "4c", 0.1824, 0.1082, 0.1214], ["O", "4c", 0.1845, 0.3253, 0.9399], ["O", "4c", 0.1911, 0.409, 0.6151]], "relaxed_in": "r²SCAN+U (U = 2.7 eV on Mo)", "starting_structure": "a calculated one from the Materials Project"}, "ground_state": {"method": "r²SCAN+U", "program": "dft", "energy_above_hull_meV_per_atom": 20, "band_gap_eV": 1.13, "magnetic_order": "antiferromagnetic"}, "notes_on_the_results": {"notes": ["HSE06 can hold up moments and open a false gap in a compound of a 4d or 5d metal that is really a metal, as many ruthenates and molybdates are.", "The remaining notes are on the crystal's structure and ground state.", "A U works against bonds between atoms of Mo or W, and favours moments in their place: in our tests with r²SCAN, it removed the pairs of MoO₂'s measured structure, and took the real La₂Mo₂O₇ from 9 to 67 meV per atom above the hull. Here such atoms have moments and lie near enough to bond, so those moments, the structure and any gap may be false, and the crystal may seem more stable than it is."]}, "run_times": {"this_property": ["HSE06 single point with band energies (64 atoms, 9 k-points, bands at 5 k-points, spin-polarised): 3.1 min on 32 vCPUs (AMD EPYC).", "PBEsol+U single point, 2 runs (64 atoms, 4 k-points, spin-polarised): 32 to 37 s each on 4 vCPUs (AMD EPYC).", "PBEsol+U search for the lowest filling of the orbitals (64 atoms, 4 k-points, spin-polarised, light settings): 2.0 min on 16 vCPUs (AMD EPYC).", "HSE06 single point with band energies (64 atoms, 9 k-points, bands at 5 k-points, spin-polarised): 18 min on 32 vCPUs (AMD EPYC).", "Together these used 12 vCPU-hours."]}}